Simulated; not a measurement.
{"formula": "Tl2PbMo2O8", "space_group": "R-3m", "property": "Seebeck coefficient against doping and temperature", "of": {"carriers": "electrons"}, "method": {"name": "Boltzmann equation at a constant relaxation time, on r²SCAN's bands with spin–orbit coupling", "program": "The DFT code and BoltzTraP2 26.3.1", "known_error": "In our only tests with gaps over 1 eV in r²SCAN, on three oxides and TiCoSb, whose gaps reach 2.2 eV, it fell short of all 14 measured coefficients, typically by a third."}, "notes": ["BoltzTraP2 interpolated the bands from 146 k-points that symmetry leaves distinct, and misses further points near the edges by about 1 meV.", "Each mass is that of one parabolic band with as many electrons and the same conductivity or Seebeck coefficient.", "While one sign of carrier conducts, the coefficient depends on how the relaxation time changes with energy, and not on its length. The second set of values has scattering in proportion to the density of states, which in doped crystals missed measurements by more, nearly always falling short, and sometimes had the wrong sign.", "The highest power factor is sought among the dopings of 10¹⁷ to 10²¹ per cm³ that give the coefficient the carriers' own sign, and leave the Fermi level within 0.5 eV of the gap.", "Doping only moves the Fermi level in the static crystal's bands, which is crude at 10²¹ per cm³. Phonon drag and polarons are left out, and whether the crystal can be so doped or so heated isn't calculated.", "The remaining notes are on the crystal's structure and ground state.", "In a wide-gap oxide of Ti, V, Nb, Ta, Mo or W, the gap in r²SCAN is typically 0 to 15% below the measured edge of absorption, by our tests.", "With spin–orbit coupling a gap in r²SCAN is usually too narrow, so it needn't be nearer the real one than the gap without."], "caution": "Some of these results are doubtful; see the notes after them.", "values": {"net_doping_per_cm3": [1e+18, 1e+19, 1e+20, 1e+21], "seebeck_coefficient_microvolt_per_K": {"300 K": [-614, -415, -218, -47], "600 K": [-674, -475, -277, -87], "900 K": [-708, -509, -311, -116]}, "seebeck_coefficient_with_scattering_by_density_of_states_microvolt_per_K": {"300 K": [-596, -398, -205, -34], "600 K": [-656, -458, -259, -60], "900 K": [-684, -485, -286, -83]}, "seebeck_coefficient_by_axis_microvolt_per_K": {"a": {"300 K": [-614, -416, -218, -47], "600 K": [-673, -474, -276, -84], "900 K": [-704, -506, -308, -110]}, "c": {"300 K": [-551, -354, -170, -159], "600 K": [-848, -652, -471, -323], "900 K": [-926, -727, -528, -307]}}, "conductivity_over_relaxation_time_1e18_per_ohm_m_s": {"300 K": [0.015, 0.15, 1.5, 13], "600 K": [0.014, 0.14, 1.4, 12], "900 K": [0.012, 0.12, 1.2, 10]}, "conductivity_over_relaxation_time_by_axis_1e18_per_ohm_m_s": {"a": {"300 K": [0.023, 0.23, 2.3, 20], "600 K": [0.021, 0.21, 2.1, 18], "900 K": [0.018, 0.18, 1.8, 15]}, "c": {"300 K": [0.0002, 0.0019, 0.015, 0.16], "600 K": [0.00023, 0.0023, 0.024, 0.48], "900 K": [0.00054, 0.0054, 0.057, 0.93]}}, "fermi_level_above_the_conduction_band_bottom_eV": {"300 K": [-0.13, -0.07, 0.0, 0.14], "600 K": [-0.3, -0.18, -0.05, 0.13], "900 K": [-0.49, -0.31, -0.13, 0.1]}, "conductivity_mass_in_electron_masses": {"300 K": [1.8, 1.8, 1.8, 2.1], "600 K": [2.0, 2.0, 2.0, 2.4], "900 K": [2.3, 2.3, 2.3, 2.8]}, "seebeck_mass_in_electron_masses": {"300 K": [2.5, 2.5, 2.4, 1.6], "600 K": [2.0, 2.0, 2.0, 1.5], "900 K": [1.8, 1.8, 1.7, 1.4]}, "highest_power_factor_over_relaxation_time_1e10_W_per_m_K2_s": {"300 K": 7.8, "600 K": 14, "900 K": 17}, "doping_at_that_power_factor_per_cm3": {"300 K": 2e+20, "600 K": 3e+20, "900 K": 4e+20}, "seebeck_coefficient_at_that_power_factor_microvolt_per_K": {"300 K": -167, "600 K": -176, "900 K": -183}, "gap_of_these_bands_eV": 3.19}, "structure": {"cell": {"a": 6.05, "c": 21.601}, "sites": [["Tl", "6c", 0, 0, 0.1922], ["Pb", "3a", 0, 0, 0], ["Mo", "6c", 0, 0, 0.3948], ["O", "6c", 0, 0, 0.314], ["O", "18h", 0.1612, 0.8388, 0.5794]], "relaxed_in": "r²SCAN", "starting_structure": "a calculated one from the Materials Cloud three-dimensional crystals database, as copied in the data set Massive Atomic Diversity"}, "ground_state": {"method": "r²SCAN", "program": "dft", "energy_above_hull_meV_per_atom": 25, "magnetic_order": "none"}, "notes_on_the_results": {"notes": ["The bands have a gap of 3.19 eV, against a gap of 3.60 eV without spin–orbit coupling.", "Within 0.3 eV of their bottom, the conduction bands have minima at the zone-boundary point k = (0, 0, 1.5) (one valley). Here k is in the reciprocal axes of the conventional cell. Valleys with a barrier of under 15 meV between them count as one.", "The values without an axis are for grains of all orientations side by side. It can conduct under 5% as well along c as it does at best, so the coefficient there is of little use."]}, "run_times": {"this_property": ["r²SCAN+SOC single point with band energies, 2 runs (13 atoms, 50 k-points): 9 s (bands at 28 k-points) and 31 s (bands at 142 k-points) on 16 vCPUs.", "BoltzTraP2, band interpolation and Boltzmann transport (13 atoms, 13 bands, 146 irreducible k-points): 5 s on 4 vCPUs (Intel Xeon).", "BoltzTraP2, band interpolation and search for valleys (13 atoms, 13 bands, 146 irreducible k-points): 2 s on 4 vCPUs (Intel Xeon).", "Together these used 11 vCPU-minutes."]}}